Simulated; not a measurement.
{"formula": "KMn(CO3)F", "space_group": "P-6c2", "property": "magnetic ordering temperature, exchange couplings and magnons", "method": {"name": "r²SCAN+U (U = 1.7 eV on Mn) fit to collinear orders' energies, with a classical Monte Carlo", "program": "The DFT code and UppASD 6.0.2", "known_error": "On oxides and fluorides with a U it was mostly too low, and came within a quarter of the measured ordering temperature for 7 of 9 in our first test but only 1 of 11 in a second, where it gave 0.1 to 2 times the measured one, and it was far too high for a ferromagnetic iodide."}, "notes": ["These values belong to the calculated collinear order, which may well not be the real one, and another order would have others.", "The couplings are from the energies of collinear orders, with the relaxed crystal held. 11 runs were made, in cells of up to 28 atoms. The k-meshes have 24 to 75 points.", "The model leaves out anisotropy, which can hold a collinear order against a small gain.", "The Curie–Weiss temperature is much rougher than an ordering temperature, and can have the wrong sign where couplings compete.", "A coupling's neighbours are the number of such pairs that an atom of its first site has, on average.", "With the same couplings, quantum spins S would have mean-field and Curie–Weiss temperatures (S + 1)/S times as large as these classical ones.", "With a U the couplings and magnons may still be too strong. Classical spins order too low, which can hide that in the temperature.", "The remaining notes are on the crystal's structure and ground state.", "In our tests on oxides of divalent Mn or Ni, the gap in r²SCAN with a U was mostly too narrow, by up to 1.8 eV.", "r²SCAN+U can choose the wrong magnetic order, or give one to a crystal that really has none."], "caution": "Some of these results are doubtful; see the notes after them.", "structure": {"cell": {"a": 5.118, "c": 8.456}, "sites": [["K", "2a", 0, 0, 0], ["Mn", "2d", "1/3", "2/3", 0.25], ["C", "2f", "2/3", "1/3", 0.25], ["O", "6k", 0.3949, 0.1094, 0.25], ["F", "2c", "1/3", "2/3", 0]], "relaxed_in": "r²SCAN+U (U = 1.7 eV on Mn)", "starting_structure": "a calculated one from the Open Quantum Materials Database"}, "values": {"neel_temperature_K": null, "mean_field_temperature_K": null, "curie_weiss_temperature_K": -60, "model_keeps_the_order": false, "magnon_bandwidth_meV": null, "mean_spins_with_what_they_induce_μB": {"Mn": 5.0}, "chief_couplings": [{"pair": "Mn–Mn", "distance_Å": 4.23, "neighbours": 2, "spins": "opposed", "J_meV": -5.58}, {"pair": "Mn–Mn", "distance_Å": 5.12, "neighbours": 6, "spins": "67% opposed", "J_meV": -0.71}, {"pair": "Mn–Mn", "distance_Å": 6.64, "neighbours": 6, "spins": "33% opposed", "J_meV": -0.02}, {"pair": "Mn–Mn", "distance_Å": 8.46, "neighbours": 2, "spins": "parallel", "J_meV": -0.01}]}, "ground_state": {"method": "r²SCAN+U", "program": "dft", "energy_above_hull_meV_per_atom": 0, "magnetic_order": "antiferromagnetic"}, "notes_on_the_results": {"notes": ["They are fitted to E = −Σ J e·e over pairs of unit vectors, so a positive J favours parallel spins. There are 4 couplings, out to 8.5 Å, which take in those of longer bonds. The fit has no separate term for one bond within that reach. The fit misses the energies by 0.00 meV per spin, where those energies span 14 meV per spin.", "All of one atom's couplings add up to: Mn +12.5 meV. In such a sum each counts as positive where it favours this order. In the model, parallel spins lie 14 meV per spin above this order, with the structure held.", "Cooled in UppASD, the model ends in a spiral or canted state, 0.34 meV per spin below this order. That gain is 5.2% of the cooled state's energy. In that state the Mn–Mn pairs at 5.12 Å that are parallel in this order have a mean cosine of −0.50, and the Mn–Mn pairs at 5.12 Å that are opposed in this order have a mean cosine of −0.50.", "In a classical Monte Carlo (UppASD) the cooled state orders at 21 K, against 51 K in mean field. Since that state isn't the collinear order that was calculated, neither of its temperatures is given as a value."]}, "run_times": {"this_property": ["r²SCAN+U single point, 7 runs (spin-polarised): from 12 s (14 atoms, 75 k-points) to 28 s (28 atoms, 50 k-points) on 4 vCPUs (AMD EPYC), summing to 2.6 min.", "r²SCAN+U single point, 4 runs (28 atoms, spin-polarised): from 12 s to 16 s (both of those: 24 k-points) on 16 vCPUs (AMD EPYC), summing to 52 s.", "UppASD, classical Heisenberg Monte Carlo temperature scan with the model's ground state (4 spins and 32 couplings per cell, supercells of some thousands of spins): 33 s on 16 vCPUs (AMD EPYC).", "Together these used 33 vCPU-minutes."]}}